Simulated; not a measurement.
{"formula": "LaSc7", "space_group": "Fm-3m", "property": "magnetic ground state among collinear orders", "method": {"name": "r²SCAN", "program": "dft", "known_error": "On metals with no moment on V to Ni or in an f shell in our tests, it told rightly whether a magnet has a net moment or is an antiferromagnet in 4 of 7, gave moments to 7 of 18 that have no magnetic order, and made weak magnets' moments several times too large. Its competing phases and elements may have used any of our builds. Put on one zero, their energies agreed within 0.13 meV per atom in nine of ten, but about one magnetic run in fifty ended in another state."}, "notes": ["The moments are spins alone, and a site's is that within a sphere whose radius is about 0.4 of its atom's shortest bond.", "A label such as Sc1 counts that element's sites, in the structure's order."], "caution": "Some of these results are doubtful; see the notes after them.", "values": {"magnetic_order": "antiferromagnetic", "kind_of_order_is_decided_in_this_method": true, "net_moment_μB_per_formula_unit": 0.0, "site_moments_μB": {"Sc1": [0.49, -0.49], "Sc2": [0.37, -0.37, 0.0]}, "list_of_orders": [{"order": "the ground state's order (spins opposed in 1/3 of the Sc2–Sc2 pairs at 4.72 Å)", "energy_meV_per_magnetic_atom": -5.0}, {"order": "parallel spins (0.3 μB on Sc)", "energy_meV_per_magnetic_atom": 0}, {"order": "no moments", "energy_meV_per_magnetic_atom": 15.5}]}, "structure": {"cell": {"a": 9.43}, "sites": [["La", "4a", 0, 0, 0], ["Sc", "4b", 0.5, 0.5, 0.5], ["Sc", "24d", 0, 0.25, 0.25]], "relaxed_in": "r²SCAN", "starting_structure": "a calculated one from the Alexandria database"}, "ground_state": {"method": "r²SCAN", "program": "dft", "energy_above_hull_meV_per_atom": 101}, "notes_on_the_results": {"notes": ["By their coarse meshes of k-points, the list's energies can be several meV off.", "Spins are parallel out to 3.33 Å, and opposed in 1/3 of the Sc2–Sc2 pairs at 4.71 Å and in all of the Sc1–Sc2 pairs at 5.77 Å. The spins form alternating (100) layers, 4.7 Å apart. DFT often gives a metal weak moments that the real one lacks, so this one's may not be real.", "This is the lowest state found from 15 collinear starts. The list's distances and energies, per magnetic atom, are from rougher runs with fewer k-points, on the structure relaxed from parallel spins. With the two compared states relaxed and with the full k-points, this state lies 8.1 meV per magnetic atom below parallel spins. The atoms that count as magnetic here are 3/7 of the Sc.", "In its magnetic order, a distortion strains the crystal by up to 1.3%, which is averaged out in the structure that is given."]}}